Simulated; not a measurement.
{"formula": "YbCuSb", "space_group": "P6_3/mmc", "property": "Mössbauer parameters", "of": {"nucleus": "121Sb"}, "method": {"name": "r²SCAN", "program": "dft", "known_error": "In our tests its isomer shifts missed 16 measured ones by 0.5 mm/s on average, and its quadrupole couplings missed 83 measured ones of various elements, three of them Sb's, by 10% in the median."}, "notes": ["The parameters are for atoms at rest. Velocities are for the γ ray of 37.13 keV. The coupling is eQVzz, for the ground level's tabulated quadrupole moment Q of −543 mb (Stone, IAEA, INDC(NDS)-0833, 2021).", "The isomer shift is against InSb, from the density at the nucleus by a straight line that is fitted to the measured shifts of 16 sites. In our tests that line put InSb itself at +0.47 mm/s, and not at zero. How well it ranks similar crystals hasn't been tested.", "Spin–orbit coupling is left out, which can move the gradients at and beside Yb and Sb. In our tests it moved some heavy elements' by next to nothing, and Bi's in Bi₂Se₃ by over half.", "The remaining notes are on the crystal's structure and ground state.", "r²SCAN binds trivalent Yb too weakly, by about 0.6 eV for each Yb atom beyond its usual error, and divalent YbCl₂ by 0.4, in our tests against measurement."], "caution": "The crystal's structure or ground state is in some doubt; see the notes after the results.", "values": {"sites": {"Sb": {"isomer_shift_mm_per_s": 2.28, "quadrupole_coupling_mm_per_s": 3.21, "Vzz_1e21_V_per_m2": -7.32, "asymmetry": 0, "Vzz_axis": "along c"}}}, "structure": {"cell": {"a": 4.425, "c": 7.894}, "sites": [["Yb", "2a", 0, 0, 0], ["Cu", "2c", "1/3", "2/3", 0.25], ["Sb", "2d", "1/3", "2/3", 0.75]], "relaxed_in": "r²SCAN", "starting_structure": "a calculated one from the Materials Project"}, "ground_state": {"method": "r²SCAN", "program": "dft", "energy_above_hull_meV_per_atom": 0, "magnetic_order": "none"}, "notes_on_the_results": {"notes": ["By Löwdin's projections, Sb's valence shell holds 1.38 s and 3.95 p electrons, of which the p orbital along the axis of Vzz holds 1.38 electrons, and the two across it 1.29 each on average. These counts move charge from anions to cations, so they compare only between sites with like neighbours, and to about 0.03 electron. In our tests an imbalance of under 0.2 electron followed the gradient poorly. In a few test crystals an s electron was worth about −19 mm/s of shift, and a p electron +1.", "The remaining notes are on the crystal's structure and ground state.", "The crystal's relaxation began in space group P6_3mc with 6 atoms in the primitive cell, and ended within 0.03 Å of the higher symmetry of space group P6_3/mmc.", "r²SCAN puts ytterbium's filled 4f states too high, which often closes a gap. In that functional the crystal's electrons nearly fill whole bands, so the real one may well be a semiconductor.", "Spin–orbit coupling takes the ground state's density of states at the Fermi level from 0.25 to 1.56 per eV per atom. So large a change may come from a sharp peak, and is then unreliable."]}, "run_times": {"this_property": ["r²SCAN single point with electric field gradients (6 atoms, 3,971 k-points): 26 s on 16 vCPUs (AMD EPYC).", "r²SCAN single point with electric field gradients (6 atoms, 1,800 k-points): 55 s on 4 vCPUs (AMD EPYC).", "r²SCAN single point (6 atoms, 847 k-points): 38 s on 4 vCPUs (AMD EPYC).", "Together these used 13 vCPU-minutes."]}}